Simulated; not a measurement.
{"formula": "CrS2", "space_group": "R-3m", "property": "magnetic ground state among collinear orders", "method": {"name": "r²SCAN+rVV10", "program": "dft", "known_error": "On metals of V to Ni other than oxides and halides in our tests, it told rightly whether a magnet has a net moment or is an antiferromagnet in 82 of 96, made strong magnets' net moments 14% too large on average, and gave moments to 13 of 22 that have no magnetic order. Its competing phases and elements may have used any of our builds. Put on one zero, their energies agreed within 0.13 meV per atom in nine of ten, but about one magnetic run in fifty ended in another state."}, "notes": ["The moments are spins alone, and a site's is that within a sphere whose radius is about 0.4 of its atom's shortest bond.", "The polarisation is averaged over about 0.1 eV.", "Moments that are too large can reverse the polarisation's sign, as they do in iron.", "In our tests, without rVV10, r²SCAN made most magnetic metals' net moments too large, a few by over half. A weak moment can be several times too large, and even a large one may not be real.", "Without a U, r²SCAN+rVV10 can turn an insulating sulfide or selenide with moments into a metal, as r²SCAN did GaV₄S₈ in our tests, though most such metals had no gap in HSE06 either.", "r²SCAN's large moments on Cr made several metals' volumes over 5% too large in our tests."], "caution": "Some of these results are doubtful; see the notes after them.", "values": {"magnetic_order": "ferromagnetic", "kind_of_order_is_decided_in_this_method": true, "net_moment_μB_per_formula_unit": 2.38, "magnetisation_T": 0.51, "site_moments_μB": {"Cr": 2.52, "S": -0.17}, "spin_polarisation_at_fermi_level_percent": 70, "list_of_orders": [{"order": "parallel spins", "energy_meV_per_magnetic_atom": 0}, {"order": "spins opposed in 1/3 of the Cr–Cr pairs at 3.51 Å, 1/6 at 5.46 Å and 2/3 at 6.08 Å", "energy_meV_per_magnetic_atom": 61}, {"order": "spins opposed in none of the Cr–Cr pairs at 3.51 Å, all at 5.46 Å and none at 6.08 Å", "energy_meV_per_magnetic_atom": 104}, {"order": "spins opposed in 2/3 of the Cr–Cr pairs at 3.51 Å, 1/3 at 5.46 Å and 1/3 at 6.08 Å", "energy_meV_per_magnetic_atom": 107}]}, "structure": {"cell": {"a": 3.512, "c": 15.203}, "sites": [["Cr", "3a", 0, 0, 0], ["S", "6c", 0, 0, 0.4134]], "relaxed_in": "r²SCAN+rVV10", "starting_structure": "a calculated one from the Materials Project"}, "ground_state": {"method": "r²SCAN+rVV10", "program": "dft", "energy_above_hull_meV_per_atom": 150}, "notes_on_the_results": {"notes": ["By their coarse meshes of k-points, the list's energies can be several meV off.", "The crystal's relaxation moved far from the starting structure.", "Another structure of this formula, one from the Materials Project in space group P-3m1, lies 30 meV per atom below the crystal.", "This is the lowest state found from 11 collinear starts. The list's distances and energies, per Cr, are from rougher runs with fewer k-points, on the structure relaxed from parallel spins. With the two compared states relaxed and with the full k-points, the best other state of this shape (spins opposed in none of the pairs at 3.51 Å, all at 5.46 Å and none at 6.08 Å) lies 96 meV per Cr higher. One opposed order ends in a cell of another shape, which differs from this one by a strain of up to 8%, and lies 29 meV per Cr above this state. That isn't a coupling of the spins. An order that turns over less often, as with two layers up and two down, or unevenly, as with one spin in four, lies closer to parallel spins, at +29 meV per Cr with the full k-points, but isn't counted as the best other state. The list leaves out further states, from +116 up."]}}